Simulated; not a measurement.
{"formula": "CdZnSeS", "space_group": "P3m1", "property": "orbital make-up of the electronic states", "method": {"name": "r²SCAN, with Löwdin's projections of the states", "program": "our DFT code", "known_error": "In our tests on 61 crystals, our DFT code and VASP agreed within 0.05 eV on a centre and 1 point on a share nine times in ten, but another choice of orbitals often changes a share by 10 to 60% of itself, and typically moves a centre by 0.1 eV, or by 0.3 for an early metal's d and 0.7 for a metal's p."}, "notes": ["Our DFT code projects the states on free atoms' orbitals, made orthogonal by Löwdin's method, and our own script averages over energy, so counts and shares are approximate.", "A shell's centre is the mean energy of the middle 80% of its filled states, over all its element's atoms, and its marks are the means around their 10% and 90% points. Its count includes its share of the bonds, so a formally empty shell has one too.", "In our tests against measurement (in arXiv:1505.05245 and arXiv:2007.11150), r²SCAN put the d states of Zn and Cd 1.6 to 3.2 eV too high.", "Energies are from the valence-band top, and states are counted down to −17 eV. A shell may have gaps between its marks, so its centre is a mean and needn't be a level. Weight in a distant band can pull a mark far out, and the centre too.", "The shares of the highest filled and the lowest empty state are means over any states that are degenerate with them. Those within 0.3 eV can differ, since a flatter band nearby can outweigh that state.", "These states are calculated without spin–orbit coupling, which would split Se 4p.", "The remaining notes are on the crystal's structure and ground state.", "The gap in r²SCAN is typically 20 to 30% too narrow, by our tests."], "caution": "Some of these results are doubtful; see the notes after them.", "structure": {"cell": {"a": 4.041, "c": 6.775}, "sites": [["Cd", "1a", 0, 0, 0], ["Zn", "1b", "1/3", "2/3", 0.4721], ["Se", "1b", "1/3", "2/3", 0.833], ["S", "1a", 0, 0, 0.3733]], "relaxed_in": "r²SCAN", "starting_structure": "a calculated one from the Materials Project"}, "values": {"filled_shells": {"Cd 4d": {"electrons_per_atom": 10.0, "centre_eV": -8.09, "lower_mark_eV": -8.3, "upper_mark_eV": -7.6}, "Zn 3d": {"electrons_per_atom": 10.0, "centre_eV": -6.68, "lower_mark_eV": -6.9, "upper_mark_eV": -6.2}, "Se 4p": {"electrons_per_atom": 5.2, "centre_eV": -2.21, "lower_mark_eV": -5.2, "upper_mark_eV": -0.7}, "S 3p": {"electrons_per_atom": 5.2, "centre_eV": -2.96, "lower_mark_eV": -5.6, "upper_mark_eV": -1.5}}, "shares_within_0.3_eV_of_the_valence_band_top_percent": {"Se 4p": 86, "S 3p": 6, "Cd 4d": 5, "Zn 3d": 1, "the rest": 2}, "shares_within_0.3_eV_of_the_conduction_band_bottom_percent": {"S 3p": 4, "Se 4p": 4, "the rest": 91}, "shares_of_the_highest_filled_state_percent": {"Se 4p": 85, "S 3p": 8, "Cd 4d": 5, "Zn 3d": 1, "the rest": 1}, "shares_of_the_lowest_empty_state_percent": {"the rest": 100}}, "ground_state": {"method": "r²SCAN", "program": "our DFT code", "energy_above_hull_meV_per_atom": 87, "magnetic_order": "none"}, "notes_on_the_results": {"notes": ["At the conduction-band bottom the band is so light that few k-points lie near it, so the shares within 0.3 eV of it may be off by 10 points.", "The rest of the states lies in shells that aren't named, such as most elements' outer s, or in no orbital, as between the atoms. At the conduction-band bottom it is so large that the named shells are a poor description. Most metals' empty p shells aren't projected on, so their neighbours' counts and shares take in part of that weight."]}, "run_times": {"this_property": ["Our DFT code, r²SCAN single point with density of states (4 atoms, 196 k-points, 2,048-point k-mesh for the density of states): 23 s on 4 vCPUs (AMD EPYC)."]}}